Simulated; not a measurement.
{"formula": "CsLaP4O12", "space_group": "P2_1", "property": "relaxed structure and ground state", "method": {"name": "MS2", "program": "VASP 6.6.1", "in_general": "The crystal is relaxed with density functional theory in VASP, a plane-wave PAW code, using MS2, a meta-GGA functional, with spin. DFT starts from a learned potential's guess (PET-MAD or PET-OMat) where that lies near the starting structure, and from the starting structure too where the guess goes far. A few collinear magnetic orders are tried wherever a moment survives, and the relaxation keeps the starting symmetry unless such an order lowers it. All this is at 0 K, for perfectly ordered crystals, without zero-point energy, spin–orbit coupling, a Hubbard U or long-range dispersion forces. VASP gives the energies, forces and stresses, and our own optimiser moves the atoms and the cell, with the stress corrected for the finite cutoff. In our tests, runs on one structure settled in states up to 0.17 eV per atom apart, and volumes were up to 8% too small."}, "values": {"volume_Å3_per_atom": 16.43, "density_g_per_cm3": 3.3, "formation_energy_eV_per_atom": -2.539, "band_gap_eV": 5.89, "least_direct_gap_eV": 5.89, "magnetic_order": "none"}, "structure": {"cell": {"a": 7.247, "b": 9.332, "c": 8.865, "beta": 99.49}, "sites": [["Cs", "2a", 0.1701, 0.0039, 0.1762], ["La", "2a", 0.2972, 0.837, 0.6975], ["P", "2a", 0.1489, 0.462, 0.5436], ["P", "2a", 0.1956, 0.4098, 0.2276], ["P", "2a", 0.4144, 0.6116, 0.0732], ["P", "2a", 0.4384, 0.2296, 0.6259], ["O", "2a", 0.0044, 0.8674, 0.8154], ["O", "2a", 0.0353, 0.8887, 0.4909], ["O", "2a", 0.1605, 0.5981, 0.631], ["O", "2a", 0.2311, 0.4917, 0.3895], ["O", "2a", 0.2262, 0.5387, 0.1148], ["O", "2a", 0.2926, 0.3548, 0.6428], ["O", "2a", 0.3442, 0.2997, 0.2289], ["O", "2a", 0.3443, 0.0891, 0.5933], ["O", "2a", 0.3545, 0.6839, 0.9252], ["O", "2a", 0.427, 0.7829, 0.4707], ["O", "2a", 0.4278, 0.0076, 0.9089], ["O", "2a", 0.4529, 0.7356, 0.1999]], "relaxed_in": "MS2", "starting_structure": "a measured one from the Crystallography Open Database", "before_relaxation": {"space_group": "P2_1", "cell": {"a": 7.218, "b": 9.254, "c": 8.864, "beta": 99.38}, "sites": [["Cs", "2a", 0.174, 0, 0.1749], ["La", "2a", 0.2978, 0.8346, 0.6973], ["P", "2a", 0.1474, 0.459, 0.544], ["P", "2a", 0.1946, 0.411, 0.2282], ["P", "2a", 0.4168, 0.6121, 0.0731], ["P", "2a", 0.4393, 0.2267, 0.6251], ["O", "2a", 0.005, 0.8675, 0.8175], ["O", "2a", 0.0374, 0.8892, 0.489], ["O", "2a", 0.1624, 0.5924, 0.6349], ["O", "2a", 0.2231, 0.4913, 0.3886], ["O", "2a", 0.2305, 0.54, 0.117], ["O", "2a", 0.2875, 0.3465, 0.6333], ["O", "2a", 0.3433, 0.3007, 0.2329], ["O", "2a", 0.3521, 0.0841, 0.5941], ["O", "2a", 0.3567, 0.6851, 0.9257], ["O", "2a", 0.423, 0.7828, 0.4651], ["O", "2a", 0.4263, 0.0062, 0.9106], ["O", "2a", 0.4607, 0.7361, 0.1993]]}}, "measured": ["Measured at an unlisted temperature: a = 7.218 Å, b = 9.254 Å, c = 8.864 Å and β = 99.38° (Sun et al., Acta Crystallographica E, 2004; COD 2203259). The relaxed volume is 1.2% larger. In the measured cell, the relaxed fractional coordinates put every atom within 0.11 Å of its measured place."], "notes_on_the_results": {"notes": ["Relaxed CsLaP₄O₁₂: space group P2_1, 36 atoms in the primitive cell, 16.43 Å³ per atom, 3.30 g/cm³", "Neighbours: Cs has 10 O at 3.04 to 3.79 Å [3 more O at 4.06 to 4.12 Å]. La has 8 O at 2.41 to 2.60 Å. P1, P2, P3 and P4 have 4 O at 1.48 to 1.62 Å. O1 has 1 P at 1.49 Å, 1 La at 2.53 Å and 2 Cs at 3.47 and 3.62 Å. O2, O3, O7 and O11 have 1 P at 1.48 to 1.49 Å, 1 La at 2.46 to 2.60 Å and 1 Cs at 3.04 to 3.28 Å. O4 and O6 have 2 P at 1.60 to 1.61 Å (131 to 142° apart). O5 and O12 have 2 P at 1.60 to 1.62 Å (130 to 132° apart) and 1 Cs at 3.22 to 3.55 Å. O8 and O10 have 1 P at 1.48 to 1.49 Å, 1 La at 2.41 to 2.57 Å and 1 Cs at 3.60 to 3.79 Å. O9 has 1 P at 1.48 Å and 1 La at 2.45 Å. The shortest Cs–P distance is 3.68 Å.", "Formation energy: −2.539 eV per atom, from bcc Cs (space group Im-3m), double hcp La (space group P6_3/mmc), black P (space group Cmce; measured enthalpies usually start from red P or else from white P, which lies higher) and O₂ molecules.", "Magnetism: no moments survive from a start with parallel spins.", "Band gap (MS2): 5.89 eV, direct, at Γ. The valence bands are as high at the zone-boundary point k = (0.5, 0, −0.5), to within 0.01 eV. Here k is in the reciprocal axes of the conventional cell."]}, "run_times": {"this_calculation": ["The learned potential PET-MAD, first guess at the structure, which DFT may not use (36 atoms): 20 s on 4 vCPUs (AMD EPYC).", "VASP, MS2 single point, 2 runs (36 atoms): 6.7 min (12 k-points, spin-polarised, light settings) and 8.9 min (40 k-points) on 16 vCPUs (AMD EPYC).", "The learned potential PET-OMat, finite-difference Hessian to precondition DFT's relaxation (36 atoms): 28 s on 4 vCPUs (Intel Xeon).", "VASP, MS2 relaxation (36 atoms, 12 k-points, 5 steps): 13 min on 16 vCPUs (AMD EPYC).", "VASP, MS2 single point with band energies (36 atoms, 16 k-points, bands at 120 k-points): 41 min on 16 vCPUs (AMD EPYC).", "Together these used 19 vCPU-hours."]}}